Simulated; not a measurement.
{"property": "core-level binding energies and their shifts (XPS)", "surface": "hydroxylated monoclinic HfO₂(-111), with 2.3 terminal OH, 2.3 bridging OH and 2.3 H₂O per nm²", "species": "MeOH (methanol), adsorbed whole. Its O is bonded to 1 Hf of the surface.", "structure_from": "r²SCAN+rVV10 in our DFT code relaxed it, after a search with a learned potential. It's the lowest structure found in which the adsorbate stays whole, and its reactions, which may lead lower, weren't searched for. In that functional it lies at -1.21 eV from the clean slab and the free adsorbate.", "series": ["Core levels after adsorption of water and the alcohols, ROH, on hydroxylated monoclinic HfO₂(-111), with 2.3 terminal OH, 2.3 bridging OH and 2.3 H₂O per nm², changing the group R", "Core levels after adsorption of MeOH on monoclinic HfO₂(-111), changing how the surface is ended"], "slab": "The slab was cut from the bulk crystal, with 3 trilayers, of which the lowest is held. Water was partly split on it, at places that were sought with the learned potential PET-MAD and ranked in r²SCAN+rVV10. Its back has the same ending, which is held too. Here its cell has 28 H, 85 O, 36 Hf and C in all, on 1.31 nm², which makes 0.76 of the added species per nm².", "definition": "A binding energy is the energy that takes one electron out of that atom's core shell, with the other electrons relaxed and the nuclei held, as in the main line of an X-ray photoelectron spectrum (XPS). It counts from the clean face's vacuum level, with the substrate's own lines held where they are on the clean face, as spectra are aligned in practice. A measured spectrum counts from the sample's Fermi level, and so lies several eV lower, so it's the distances between the lines here, the substrate's included, that compare with one. A shift is this line less the other, so that a positive one is a higher binding energy. Its initial-state part is the change in the depth of the shell's Kohn–Sham level without a hole, and its final-state part is the rest, which is negative where the hole is better screened. Satellites, multiplets and vibrations are left out.", "method": "Plane-wave PAW DFT in VASP 6.6.1, in r²SCAN, HSE06 and PBEsol, all on that one structure, with a cutoff of 450 eV, real-space projectors, Gaussian smearing of 0.05 eV, the Γ point, and the Coulomb kernel cut off across the vacuum. The PAW files are H, O, Hf_sv_GW and C. Each energy is the difference of two self-consistent total energies, with and without the hole (ΔSCF). The hole is spherical and has no spin, and the rest of the core is frozen. The runs have no spin. The electron leaves the slab. Our own classical correction turns the thin slab, with a hole in every cell, into a thick solid with one hole. It treats the hole as a charge in a layered dielectric (after Komsa and Pasquarello, Phys. Rev. Lett. 110, 095505, 2013), whose permittivity is the slab's own answer to a field in r²SCAN. With a hole the bands' fillings are held, with few or no empty bands, so VASP's warnings of too few bands and of their order are expected. The energy is minimised until a step gains under 3 meV, or for at most 16 steps (twice, if those still gain over 30), in PBEsol from the ground state's orbitals, and then in each other functional from the last one's. That aims at the state which grows out of the ground state, though where the hole pulls an empty level down, electrons can drift into it. Charges are Bader's, from critic2, and count the hole's own. They're only a rough guide to a shift, since a hole makes its atom's basin swell, and the border between two atoms of one element moves easily. So a species' gain of Bader electrons overstates what the hole draws from the slab, most of all where its atom is bonded to the surface. A bond here is a distance within about 0.4 Å of the sum of two covalent radii.", "scale": "The calculation gives only differences, so each functional is made to match one measured line of each element, which no shift depends on: O 1s at 539.9 eV in H2O gas (as given by Ozaki et al., 2016); C 1s at 290.84 eV in CH4 gas (as given by Wang and Chong, 2025); Hf 4f7/2 at 14.2 eV from the Fermi level in hafnium (as given by the X-Ray Data Booklet), with HSE06 made to match r²SCAN on HfCl4 gas instead. ", "known_errors": "Our lab check was on OH, water and small molecules on oxides, half of them on TiO₂. r²SCAN missed 14 measured shifts between two lines of one element in one sample by 0.30 eV on average, or 11% of their mean size (HSE06 by 0.31 eV and PBEsol by 0.29 eV), and by 1.1 at most, and had the right sign in 14 of the 14 of 0.2 eV or more. It missed 4 distances between lines of unlike elements by 0.34 eV on average, or 0.16% (HSE06 by 0.26 eV and PBEsol by 0.53 eV), and by 0.5 at most. That met our own marks. It had no case like this one, with such a species on this sort of substrate, so these values' errors may be larger. A transition metal's own line in a compound is less sure: r²SCAN missed 6 measured shifts of Ti, Cr, Fe and Co between gases by 0.45 eV on average, or 18% (HSE06 by 0.30 eV). The scale of Hf is set in a metallic crystal, and carries over to other materials less well. On such scales r²SCAN's binding energies of gases were off from measurements by -0.1 to +0.1 eV for Sn, -1.2 to -0.3 eV for Ti, -1.1 to -0.3 eV for Cr, +0.3 to +0.4 eV for Fe and +0.2 to +0.9 eV for Co (at most 0.3%), and no other element was tested. A distance between such a line and another element's has that error too, and shifts between like compounds should be surer. On the molecules by which we chose the PAW files, r²SCAN's shifts differed on average from those of all-electron PySCF, whose whole core relaxes, by 0.03 eV for O (2%; 8 molecules; 0.05 eV in the final-state part alone), 0.05 eV for C (1%; 10 molecules; 0.03 eV in the final-state part alone) and 0.04 eV for Hf (2%; 3 molecules; 0.25 eV in the final-state part alone). In tests on a few insulators and semiconductors, a line moved by 0.03 eV on average and 0.16 at most with the holes twice as far apart, at the same coverage (21 holes, in PBEsol); by 0.03 eV on average and 0.10 at most with a thicker slab (9 holes, in PBEsol); by 0.01 eV on average and 0.08 at most with a finer k-mesh (15 holes, in PBEsol); by 0.03 eV on average and 0.13 at most with a cutoff of 600 eV and exact projectors (9 holes, in r²SCAN). Between our thin slabs of one compound, the distance of the substrate's own lines from each other varies by up to about 0.4 eV (0.7 in SrTiO₃). No shift of a surface species from a free molecule was checked against measurements, and such a one also has the error of the face's vacuum level. The lines are for this coverage, and include the field of the species in the other cells. In three PBEsol tests outside metals, a quarter of the coverage moved a line by 0.14 to 0.37 eV, or 14 to 27% of the species' change to the vacuum level. A line also depends on its structure: bonds 0.02 Å shorter moved one molecule's Hf 4f by 0.22 eV.", "substrate": {"about": "Its own lines are of a hole on one atom near the clean slab's middle, which is only 5 Å under its outermost atoms, moved by their initial-state shifts to the mean of that element's atoms there.", "binding_energy_eV": {"Hf 4f7/2": {"r²SCAN": 20.85, "HSE06": 20.83, "PBEsol": 20.5}, "O 1s": {"r²SCAN": 534.74, "HSE06": 534.72, "PBEsol": 534.89}}, "standard_deviation_of_those_atoms'_levels_in_r²SCAN_eV": {"Hf": 0.04, "O": 0.27}, "electronic_permittivity_in_the_slab's_middle_in_r²SCAN": 4.5, "change_of_the_vacuum_level_from_the_clean_face's_in_r²SCAN_eV": -0.42}, "lines": [{"line": "O 1s", "atom": "O1", "which_is": "O in MeOH, bonded to H and C, and to Hf of the surface", "atoms_like_it_with_itself": 1, "bond_lengths_ang": {"H": [0.98], "C": [1.43], "surface Hf": [2.31]}, "height_over_the_clean_face's_outermost_heavy_atom_ang": 0.3, "binding_energy_eV": {"r²SCAN": 538.67, "HSE06": 538.69, "PBEsol": 538.64}, "shifts": [{"from": "the substrate's own line", "eV": {"r²SCAN": 3.94, "HSE06": 3.96, "PBEsol": 3.76}, "initial-state_part_in_r²SCAN_eV": 2.36, "final-state_part_in_r²SCAN_eV": 1.58}, {"from": "free MeOH's O bonded to H and C", "eV": {"r²SCAN": -0.43, "HSE06": -0.41, "PBEsol": -0.54}, "initial-state_part_in_r²SCAN_eV": 1.58, "final-state_part_in_r²SCAN_eV": -2.01}], "in_r²SCAN": {"bader_charge_without_and_with_the_hole_e": [-1.26, -0.81], "species'_gain_of_bader_electrons_with_the_hole": 0.17, "correction_for_the_hole's_images_already_included_eV": 2.67}}, {"line": "C 1s", "atom": "C2", "which_is": "C in MeOH, bonded to 3 H and O", "atoms_like_it_with_itself": 1, "bond_lengths_ang": {"H": [1.09, 1.09, 1.09], "O": [1.43]}, "height_over_the_clean_face's_outermost_heavy_atom_ang": 1.5, "binding_energy_eV": {"r²SCAN": 292.02, "HSE06": 292.08, "PBEsol": 291.89}, "shifts": [{"from": "free MeOH's C bonded to 3 H and O", "eV": {"r²SCAN": -0.49, "HSE06": -0.44, "PBEsol": -0.59}, "initial-state_part_in_r²SCAN_eV": 0.91, "final-state_part_in_r²SCAN_eV": -1.4}], "in_r²SCAN": {"bader_charge_without_and_with_the_hole_e": [0.48, -0.58], "species'_gain_of_bader_electrons_with_the_hole": 0.14, "correction_for_the_hole's_images_already_included_eV": 2.84}}, {"line": "Hf 4f7/2", "atom": "Hf3", "which_is": "surface Hf bonded to 6 O, and to O of the species", "atoms_like_it_with_itself": 1, "bond_lengths_ang": {"O": [2.03, 2.05, 2.12, 2.15, 2.2, 2.26], "species O": [2.31]}, "height_over_the_clean_face's_outermost_heavy_atom_ang": -2.0, "binding_energy_eV": {"r²SCAN": 21.13, "HSE06": 21.13, "PBEsol": 20.76}, "shifts": [{"from": "the substrate's own line", "eV": {"r²SCAN": 0.27, "HSE06": 0.3, "PBEsol": 0.26}, "initial-state_part_in_r²SCAN_eV": 0.15, "final-state_part_in_r²SCAN_eV": 0.12}], "in_r²SCAN": {"bader_charge_without_and_with_the_hole_e": [2.67, 2.82], "correction_for_the_hole's_images_already_included_eV": 2.35}}], "agreement_of_the_functionals": {"shifts_whose_sign_they_agree_on": 4, "shifts_whose_sign_they_disagree_on": 0, "their_mean_span": "0.13 eV, or 10% of the shifts' mean size"}, "clean_face's_top_atoms'_binding_energies_in_r²SCAN_eV": ["O bonded to 2 H and Hf, 0.0 Å deep: 537.98", "Hf bonded to 6 O, 2.1 Å deep: 21.13", "O bonded to H and Hf, 0.3 Å deep: 535.97", "O bonded to H and 2 Hf, 1.0 Å deep: 536.33", "Hf bonded to 7 O, 2.6 Å deep: 21.05", "O bonded to 3 Hf, 1.7 Å deep: 534.41", "O bonded to 4 Hf, 3.0 Å deep: 535.10", "O bonded to 3 Hf, 2.3 Å deep: 534.28"], "structure": {"about": "In Å, with z along the outward normal. The atoms with lines are numbered, and the rest of the species and the slab's nearest atoms follow.", "cell_ang": [[11.87, 0.0, 0.0], [-4.945, 11.033, 0.0], [0.0, 0.0, 24.0]], "atoms": ["O1 0.00 0.00 0.00", "C2 0.78 -0.20 1.19", "Hf3 0.43 -0.34 -2.24", "H 1.68 0.42 1.16", "H 0.18 0.06 2.06", "H 1.05 -1.25 1.22", "H -0.31 0.92 -0.09", "O -0.72 1.56 -1.80", "O 1.46 -1.20 -3.77", "O 1.69 1.25 -2.49", "O -1.32 -0.27 -3.45", "O -0.52 -2.25 -1.99", "O 2.17 -1.24 -1.25", "H 2.68 -0.55 -0.80", "H 2.09 2.48 -0.25", "H 1.01 -3.37 -0.24", "O 1.24 3.04 -0.25", "O 3.37 1.57 -0.56", "H -2.05 -1.95 -0.06", "H 4.18 1.60 -0.05", "Hf 0.57 3.09 -2.48", "Hf 3.19 -2.14 -2.92", "Hf -2.56 -1.86 -2.63", "O 0.62 -4.26 -0.28", "Hf -2.44 1.56 -2.92", "O -2.85 -2.01 -0.57", "H 1.53 3.95 -0.11"]}, "run_times": ["the ground state of a slab in VASP, in PBEsol and then r²SCAN and then HSE06, with its answer to a field (150 atoms): 3,197 s on 16 vCPUs (AMD EPYC).", "a core hole of a slab in VASP, in PBEsol and then r²SCAN and then HSE06, 3 runs (150 atoms): 2,493 to 3,346 s each on 16 vCPUs (AMD EPYC, Intel Xeon)."]}